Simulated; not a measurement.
{"formula": "RhIrPdPt", "space_group": "R3m", "property": "plasma frequency and Fermi velocity", "method": {"name": "r²SCAN", "program": "The DFT code and BoltzTraP2 26.3.1", "known_error": "In our tests on 28 metals, its plasma frequencies missed the measured ones by 13% in the median and were mostly too high, most of all in the magnets Fe and FeSn, at 1.7 and 2.6 times the measured."}, "notes": ["BoltzTraP2 interpolated the bands from 2475 irreducible k-points. The sums over the Fermi surface are at 300 K, without spin–orbit coupling. The plasma frequency is Drude's, unscreened. All electrons are taken to have one mean free path λ, which isn't calculated. Correlations that make electrons heavier are left out."], "structure": {"cell": {"a": 2.734, "c": 26.951}, "sites": [["Rh", "3a", 0, 0, 0], ["Ir", "3a", 0, 0, 0.4117], ["Pd", "3a", 0, 0, 0.1627], ["Pt", "3a", 0, 0, 0.5829]], "relaxed_in": "r²SCAN", "starting_structure": "a calculated one from the Alexandria database"}, "values": {"plasma_frequency_eV": 6.5, "rms_fermi_velocity_1e5_m_per_s": 4.35, "resistivity_times_mean_free_path_1e-16_ohm_m2": 5.95, "lowest_plasma_frequency_eV": 5.26, "highest_plasma_frequency_eV": 7.04, "resistivity_times_mean_free_path_along_best_axis_1e-16_ohm_m2": 5.02, "resistivity_times_mean_free_path_along_worst_axis_1e-16_ohm_m2": 9.43}, "ground_state": {"method": "r²SCAN", "program": "dft", "energy_above_hull_meV_per_atom": 60, "magnetic_order": "none"}, "notes_on_the_results": {"notes": ["The plasma frequency is 7.04 eV in the ab plane and 5.26 along c, with a root mean square of 6.50. On their own k-mesh, these sums have 1.24 states per eV and atom at the Fermi level.", "The resistivity times λ is 5.02 × 10⁻¹⁶ Ω m² in the ab plane and 9.43 along c, with a harmonic mean of 5.95."]}, "run_times": {"this_property": ["r²SCAN single point with band energies, 5 runs (4 atoms, 784 k-points): from 15 s (bands at 160 k-points) to 22 s (bands at 338 k-points) on 4 vCPUs (AMD EPYC), summing to 94 s.", "r²SCAN single point with band energies, 3 runs (4 atoms, 784 k-points): from 12 s (bands at 1,064 k-points) to 14 s (bands at 1,237 k-points) on 16 vCPUs (AMD EPYC), summing to 39 s.", "BoltzTraP2, band interpolation and Boltzmann transport, 4 runs (4 atoms, 11 bands): from 13 s (160 irreducible k-points) to 53 s (2,475 irreducible k-points) on 4 vCPUs (Intel Xeon), summing to 1.7 min.", "Together these used 23 vCPU-minutes."]}}